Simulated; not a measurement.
{"formula": "Sr8PN2", "space_group": "C2/m", "property": "plasma frequency and Fermi velocity", "method": {"name": "r²SCAN+rVV10", "program": "The DFT code and BoltzTraP2 26.3.1", "known_error": "In our tests on 28 metals, its plasma frequencies missed the measured ones by 13% in the median and were mostly too high, most of all in the magnets Fe and FeSn, at 1.7 and 2.6 times the measured."}, "notes": ["BoltzTraP2 interpolated the bands from 365 irreducible k-points. The sums over the Fermi surface are at 300 K, without spin–orbit coupling. The plasma frequency is Drude's, unscreened. All electrons are taken to have one mean free path λ, which isn't calculated. Correlations that make electrons heavier are left out.", "These are the figures of the magnetic order that is given, and can change much with that order.", "The remaining notes are on the crystal's structure and ground state.", "r²SCAN+rVV10 can give a metal moments that are too large, or that the real one lacks, and can choose the wrong order."], "caution": "The crystal's structure or ground state is in some doubt; see the notes after the results.", "structure": {"cell": {"a": 13.416, "b": 10.225, "c": 6.783, "beta": 90.78}, "sites": [["Sr", "4i", 0.185, 0, 0.2579], ["Sr", "4i", 0.3709, 0, 0.7191], ["Sr", "8j", 0.1159, 0.181, 0.7451], ["P", "2a", 0, 0, 0], ["N", "4i", 0.2042, 0, 0.6064]], "relaxed_in": "r²SCAN+rVV10", "starting_structure": "a calculated one from the Alexandria database"}, "values": {"plasma_frequency_eV": 1.22, "rms_fermi_velocity_1e5_m_per_s": 3.38, "resistivity_times_mean_free_path_1e-16_ohm_m2": 116, "lowest_plasma_frequency_eV": 0.85, "highest_plasma_frequency_eV": 1.65, "resistivity_times_mean_free_path_along_best_axis_1e-16_ohm_m2": 68.2, "resistivity_times_mean_free_path_along_worst_axis_1e-16_ohm_m2": 202, "spin_polarisation_of_current_percent": 50}, "ground_state": {"method": "r²SCAN+rVV10", "program": "dft", "energy_above_hull_meV_per_atom": 130, "magnetic_order": "ferromagnetic", "kind_of_order_is_decided_in_this_method": false}, "notes_on_the_results": {"notes": ["The plasma frequency is 1.65 eV at 24° from c, 1.01 at 2° from [101] and 0.85 along b, with a root mean square of 1.22.", "The resistivity times λ is 68.2 × 10⁻¹⁶ Ω m² at 20° from c, 160 at 20° from the normal to the bc plane and 202 along b, with a harmonic mean of 116.", "The mean plasma frequency is 1.06 eV for the majority spin and 0.61 eV for the minority spin, which add in squares. In these sums the two spins have 0.15 and 0.06 states per eV and atom, with root-mean-square velocities of 3.43 and 3.24 × 10⁵ m/s. With one relaxation time, the current's spin polarisation is 50%, in favour of the majority spin.", "The remaining notes are on the crystal's structure and ground state.", "The magnetic order is undecided, since no order with opposed spins was tried."]}, "run_times": {"this_property": ["r²SCAN+rVV10 single point with band energies, 5 runs (11 atoms, 192 k-points, spin-polarised): from 41 s (bands at 55 k-points) to 63 s (bands at 320 k-points) on 16 vCPUs (AMD EPYC), summing to 4.3 min.", "BoltzTraP2, band interpolation and Boltzmann transport, 3 runs (11 atoms, 10 bands): from 2 s (55 irreducible k-points) to 4 s (365 irreducible k-points) on 4 vCPUs (AMD EPYC), summing to 9 s.", "Together these used 70 vCPU-minutes."]}}